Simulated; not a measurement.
{"formula": "CeCu2Si2", "space_group": "I4/mmm", "property": "the elastic constants, and the bulk, shear and Young's moduli", "method": {"name": "small strains, starting from the crystal as relaxed in r²SCAN", "program": "our DFT code", "run_in": "r²SCAN", "as_run": ["Our DFT code strained the relaxed crystal, in r²SCAN."], "in_general": "The cell is strained slightly along each independent direction, its atoms are relaxed, and the elastic constants are read from the stresses, in the ground state's own method and magnetic order. The moduli are Hill's means for a dense polycrystal at 0 K. They say how a perfect crystal gives at first, and nothing of when it yields or breaks. Our DFT code, VASP or ABINIT gives the forces and stresses, and our own scripts fit the constants to them. Outside our DFT code they also relax the atoms, and they correct VASP's stress for its cutoff."}, "notes": ["Our DFT code strained the relaxed crystal, in r²SCAN."], "structure": {"cell": {"a": 4.065, "c": 9.925}, "sites": [["Ce", "2a", 0, 0, 0], ["Cu", "4d", 0, 0.5, 0.25], ["Si", "4e", 0, 0, 0.3789]], "relaxed_in": "r²SCAN", "starting_structure": "a measured one from the Crystallography Open Database"}, "values": {"bulk_modulus_in_GPa": 113, "shear_modulus_in_GPa": 78, "Young's_modulus_in_GPa": 190}, "notes_on_the_results": {"notes": ["Elastic constants in GPa (atoms relaxed under strains of about 2%, x along a and y in the plane of a and b, averaged over magnetic domains): C₁₁ = 215, C₁₂ = 46.2, C₁₃ = 75.1, C₃₃ = 198, C₄₄ = 90.9, C₆₆ = 68.0.", "A polycrystal, by Hill's mean: bulk modulus 113 GPa, shear modulus 77.6 GPa, Young's modulus 190 GPa, Poisson's ratio 0.22."]}, "run_times": {"this_calculation": ["Our DFT code, r²SCAN relaxation in a fixed cell for the elastic constants, 9 runs (10 atoms, 13×13×13 k-mesh, spin-polarised): from 7.4 min (3 steps) to 37 min (4 steps) on 16 vCPUs, summing to 2.7 h.", "Our DFT code, r²SCAN relaxation in a fixed cell for the elastic constants, with its SCF unconverged (10 atoms, 13×13×13 k-mesh, spin-polarised): 8.3 min on 16 vCPUs (AMD EPYC).", "Together these used 45 vCPU-hours."]}}